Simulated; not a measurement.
{"property": "XPS core-level shifts at a defect", "host": "rhombohedral LaAlO₃", "formula": "LaAlO3", "space_group": "R-3c", "defect": "Hf on a site of Al next to Mg on a site of Al", "symbol": "Hf_Al–Mg_Al(0)", "charge": 0, "series": ["Core-level shifts of Hf in rhombohedral LaAlO₃", "Core-level shifts of Mg in rhombohedral LaAlO₃", "Core-level shifts of the host's atoms around a guest on a site of Al next to Mg on a site of Al in rhombohedral LaAlO₃"], "method": "Every value is calculated by DFT, and not measured, in the plane-wave PAW program VASP 6.6.1. The cell has 160 sites, on a lattice from r²SCAN in our DFT code, with one mean-value k-point, a cutoff of 410 eV and the PAW files Al_GW, Hf_sv_GW, La, Mg_GW and O. The start is the lowest state of this charge in an earlier search of many sites, shapes and spins, in r²SCAN and HSE06. Its relaxation is in the meta-GGA r²SCAN, as a closed shell. That state's bonds, charges and core levels are used to choose at most three atoms, within 5.5 Å of the defect. On that structure, r²SCAN, the screened hybrid HSE06 and the GGA PBEsol give each one's binding energy as the difference of two total energies (ΔSCF), without and with a whole core hole. Its electron leaves the cell, the valence electrons relax, and the atoms and the other core electrons are held. The hole has no spin, and there is no spin–orbit coupling. Such an energy holds a constant of the PAW file, so only its shift is given, from a reference in the same supercell. Our own code aligns each cell with the perfect one by its far atoms' core levels, and takes out the potential of a charged defect's images, as Kumagai and Oba's point charges (Phys. Rev. B 89, 195205) in the crystal's calculated static permittivity. Bader charges are from critic2, with the smooth valence density summed in the whole density's basins, so they can differ from all-electron ones. The warm-ups start from neutral atoms' density, which in a charged cell draws a harmless warning from VASP's mixer (BRMIX).", "definitions": "A positive shift is to a higher binding energy. It's that between two peaks of one sample, with one Fermi level, in the limit of few defects. A defect that moves the Fermi level also moves all the peaks together, which isn't counted. A charged defect's own potential is counted, with no screening by free carriers or by a nearby defect of the other sign. The initial-state part is from the Kohn–Sham core level in the ground state, and the screening part is the rest, which is negative where the electrons screen the hole better than at the reference. The final state is the one that an SCF with a closed shell reached, and there are no satellites, widths or intensities. Few atoms lie beside a dilute defect, so a shift doesn't show that its peak could be seen. A small v is a vacancy.", "lab_check": "This method missed its lab check, whose mark was a mean miss of 25%. On 36 shifts of a host's atom with one or two known bonds changed, r²SCAN's mean miss was 0.63 eV, or 56% of the measured shifts' mean size (59% in HSE06 and 52% in PBEsol). Of the 34 that were measured at 0.3 eV or more, it gave 33 the right sign and 1 almost no shift, but it gave the smaller shift of Si–H in silicon the wrong sign. All are lines of O, C, Si, Ge or As, so no metal's line was checked, and none was measured at a lone defect in a bulk crystal. They are of the same bond at a surface, at an interface or in a film, where its strain, screening and charge differ. Our shift was too large in 13 of the 14 where our defect was charged (mostly O–H), and too small in 15 of the 22 where it was neutral. On 6 shifts between two forms of a guest, mostly in heavily doped or implanted samples, r²SCAN's mean miss was 2.55 eV (89%), with every sign right. Most of that miss is from two shifts in SiO₂ between forms of opposite charge, which it made about 2.5 times too large.", "known_error": "In our tests in r²SCAN, a cell about twice as large moved 35 shifts at 16 charged defects by a mean 0.02 eV (1.5% of their mean size) and at most 0.08, and 12 shifts at 6 neutral ones by a mean 0.04 eV (6%) and at most 0.15, at a deep defect in silicon. A cutoff of 600 eV with harder PAW files for the light elements moved 20 shifts by a mean 0.01 eV (0.7%). Like atoms' core levels in the perfect cells differ by up to 0.04 eV, and mostly by under 0.01, so a shift of under 0.1 eV means little. Searching 61 defects again, with three times the random moves, found a lower state at 7 of their 183 stable charges (4%).", "notes": ["In our tests on a few gas molecules, this PAW file for Hf, with its frozen core, made Hf 4f shifts from the HfO₂ molecule's line about 0.3 eV (19%) larger than all-electron ΔSCF's in PySCF.", "In our test on one pair of gas molecules, the frozen core of this PAW file for Mg made the Mg 2p shift 13% larger than all-electron ΔSCF's in PySCF."], "lines": [{"line": "Hf 4f", "atom": "Hf1", "which": "the defect's own Hf", "neighbours_in_r²SCAN": "6 O at 1.98 to 2.03 Å", "Bader_charge_in_r²SCAN_e": 2.52, "against": "the line of Hf_Al(+1) in the same crystal", "shift_eV": {"r²SCAN": -0.22, "HSE06": -0.23, "PBEsol": -0.21}, "agreement_between_methods": "The three methods agree on the sign. They span 0.02 eV, or 9% of their mean size.", "parts_in_r²SCAN_eV": {"initial_state": -0.22, "screening": 0.0}, "alignment_and_images_included_in_r²SCAN_eV": -0.14, "reference_sites_in_r²SCAN": [{"neighbours": "6 O at 2.02 Å", "Bader_charge_e": 2.52}]}, {"line": "Mg 2p", "atom": "Mg2", "which": "the defect's own Mg", "neighbours_in_r²SCAN": "6 O at 1.95 to 2.01 Å", "Bader_charge_in_r²SCAN_e": 1.66, "against": "the line of Mg_Al(-1) in the same crystal", "shift_eV": {"r²SCAN": 0.02, "HSE06": 0.03, "PBEsol": 0.03}, "agreement_between_methods": "The three methods agree that it's within 0.1 eV of zero. They span 0.01 eV.", "parts_in_r²SCAN_eV": {"initial_state": 0.04, "screening": -0.02}, "alignment_and_images_included_in_r²SCAN_eV": 0.21, "reference_sites_in_r²SCAN": [{"neighbours": "6 O at 2.00 Å", "Bader_charge_e": 1.66}]}, {"line": "O 1s", "atom": "O3", "which": "the O whose bonds the defect changes most, or one of several such, which is on or near a site of its own, 1.9 Å from the nearest part of the defect", "neighbours_in_r²SCAN": "1 Mg at 1.95 Å, 1 Hf at 1.98 Å and 4 La at 2.40 to 3.11 Å", "Bader_charge_in_r²SCAN_e": -1.39, "against": "the line of O in the perfect crystal", "shift_eV": {"r²SCAN": -0.09, "HSE06": -0.07, "PBEsol": -0.11}, "agreement_between_methods": "The three methods don't settle the sign, as at least one is within 0.1 eV of zero. They span 0.04 eV.", "parts_in_r²SCAN_eV": {"initial_state": 0.06, "screening": -0.15}, "alignment_and_images_included_in_r²SCAN_eV": 0.05, "reference_sites_in_r²SCAN": [{"neighbours": "2 Al at 1.90 Å and 4 La at 2.52 to 2.85 Å", "Bader_charge_e": -1.55}]}], "structure_in_r²SCAN": {"shape": "One Hf lies on a 6-fold site of Al, with 6 O at 1.98 to 2.03 Å. One Mg lies on a 6-fold site of Al, with 6 O at 1.95 to 2.01 Å. Those two atoms are 3.86 Å apart.", "largest_force_eV_per_Å": 0.03, "triplet_above_the_closed_shell_at_this_structure_and_k_point_eV": 4.57, "nearest_and_most_shifted_atoms": {"columns": "atom, x, y and z (Å from the defect's middle), Bader charge (e), and initial-state shift (eV; Hf 4f, La 3d, Mg 2p and O 1s) from its own site in the perfect crystal, or for one of the defect's own atoms from its reference", "rows": ["Hf1 0.000 -1.578 -1.108 +2.52 -0.22", "Mg2 0.000 1.579 1.108 +1.66 +0.04", "O3 0.011 0.226 -0.291 -1.39 +0.06", "O4 -0.007 3.015 2.457 -1.51 -0.34", "O5 -1.429 2.531 0.080 -1.51 -0.42", "O6 1.405 2.555 0.066 -1.51 -0.42", "O7 1.423 0.563 2.103 -1.51 -0.33", "O8 -1.398 0.541 2.118 -1.51 -0.33", "O9 1.398 -2.210 0.208 -1.46 +0.42", "O10 -1.438 -2.177 0.182 -1.46 +0.41", "O11 -1.407 -0.945 -2.415 -1.46 +0.37", "O12 1.446 -0.975 -2.388 -1.46 +0.37", "O13 -0.007 -3.395 -2.008 -1.45 +0.37", "La14 0.000 4.618 0.008 +2.14 -0.08", "La15 2.659 3.090 2.172 +2.14 -0.04", "La16 -2.657 3.093 2.174 +2.14 -0.05"]}, "references": {"Hf_Al(+1)": "One Hf lies on a 6-fold site of Al, with 6 O at 2.02 Å.", "Mg_Al(-1)": "One Mg lies on a 6-fold site of Al, with 6 O at 2.00 Å."}, "primitive_cell_Å": ["-2.6844 1.5498 4.3704", "-2.6844 -1.5498 -4.3704", "0.0000 -3.0997 4.3704"], "supercell_matrix": [[-1, 1, -1], [-1, 1, 3], [3, 1, -1]], "nearest_image_Å": 13.1}, "run_times": ["r²SCAN relaxation in VASP, with core levels and a triplet's single point, 3 runs (160 atoms): 1,157 to 1,727 s each on 16 vCPUs (AMD EPYC).", "r²SCAN relaxation of the perfect cell in VASP, with core levels (160 atoms): 335 s on 16 vCPUs (Intel Xeon).", "r²SCAN single point in VASP, and its Bader charges in critic2, 4 runs (160 atoms): 338 to 594 s each on 16 vCPUs (AMD EPYC, Intel Xeon).", "r²SCAN single points without a core hole and with each, in VASP, from a semilocal warm-up, 4 runs (160 atoms): 639 to 4,827 s each on 16 vCPUs (AMD EPYC, Intel Xeon).", "HSE06 single point without a core hole, in VASP, from a semilocal warm-up, 4 runs (160 atoms): 1,939 to 2,750 s each on 16 vCPUs (AMD EPYC).", "HSE06 single point with a core hole, in VASP, from a semilocal warm-up, 6 runs (160 atoms): 1,308 to 2,746 s each on 16 vCPUs (AMD EPYC, Intel Xeon).", "PBEsol single points without a core hole and with each, in VASP, from a semilocal warm-up, 4 runs (160 atoms): 439 to 1,130 s each on 16 vCPUs (AMD EPYC).", "PBEsol single point without a core hole, in VASP, from a semilocal warm-up (160 atoms): 353 s on 16 vCPUs (AMD EPYC)."]}